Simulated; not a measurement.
{"formula": "Mg3CdTe4", "space_group": "P-43m", "property": "large polarons", "method": {"name": "r²SCAN+rVV10, by Fröhlich's model and Feynman's solution of it, from the band masses, the Born charges and the vibrations at Γ, with the response to a field in r²SCAN", "program": "dft", "known_error": "In our tests on six simple semiconductors and halides, the electrons' coupling lay within 20% of the value that follows from measurements in five (listed by Devreese, arXiv:cond-mat/0004497) and was half of it in CuCl (whose measured phonon we took from memory), and holes, edges of d or f bands and compounds of Pb, Bi or Po weren't tested."}, "notes": ["Spin–orbit coupling is left out. Where an edge is made of the levels of Te, other than s levels, it can change that carrier's mass severalfold, and the other values change with the mass.", "Masses are in electron masses, at the polar phonons' energy from each band edge, and α is the Fröhlich coupling. The model leaves out short-range forces, which can trap a carrier whatever its α.", "The remaining notes are on the crystal's structure and ground state.", "The gap in r²SCAN+rVV10 is typically 20 to 30% too narrow, by our tests.", "With spin–orbit coupling a gap in r²SCAN+rVV10 is usually too narrow, so it needn't be nearer the real one than the gap without."], "values": {"electron_frohlich_coupling": 0.533, "electron_polaron_binding_meV": 16, "electron_polaron_mass_m_e": 0.21, "hole_frohlich_coupling": 1.19, "hole_polaron_binding_meV": 35, "hole_polaron_mass_m_e": 1.1, "mean_longitudinal_polar_phonon_meV": 29}, "structure": {"cell": {"a": 6.458}, "sites": [["Mg", "3c", 0, 0.5, 0.5], ["Cd", "1a", 0, 0, 0], ["Te", "4e", 0.253, 0.253, 0.253]], "relaxed_in": "r²SCAN+rVV10", "starting_structure": "an ordered model of a disordered alloy, made by putting other elements into a structure from the Materials Project or the Crystallography Open Database and relaxing it with the learned potential PET-OMat"}, "ground_state": {"method": "r²SCAN+rVV10", "program": "dft", "energy_above_hull_meV_per_atom": 2, "magnetic_order": "none"}, "notes_on_the_results": {"notes": ["ε∞ is 5.49 and ε₀ is 7.91, and 1/ε∞ − 1/ε₀, as a mean over directions, is 0.0558. The longitudinal polar modes that screen most lie between 18 and 36 meV.", "Electrons, at Γ: the conductivity mass is 0.19, and α uses ⟨√m⟩² = 0.19. Summed over the polar modes, α is 0.53, and with a mean phonon of 29 meV the length √(ħ/2mω) is 26.4 Å. The polaron is bound by 15.6 meV, and its mass is 0.21.", "Holes, at Γ: the conductivity mass is 0.86, and α uses ⟨√m⟩² = 0.94, over 3 bands. Summed over the polar modes, α is 1.19, and with a mean phonon of 29 meV the length √(ħ/2mω) is 11.8 Å. The polaron is bound by 35.2 meV, and its mass is 1.1. By direction and band, the masses run from about 0.15 to 5.6 or more, so one mass stands for them only roughly. The band is no ellipsoid, and by a rough estimate its warping could change the polaron's mass by a tenth to a fifth.", "Each band within 0.12 eV of an edge is calculated out to 0.4 Å⁻¹ from it, and interpolated smoothly between the calculated directions. The conductivity mass is from the carriers' mean squared speed in those bands, by Boltzmann's weights. Their kT is set to two fifths of the phonons' energy, so that a parabolic band's current would be carried at that energy.", "For the coupling and the range of masses, a band is taken as a parabola in each direction, which understates α and the polaron's mass where it flattens further out. Where it doesn't reach the phonons' energy, the parabola is fitted where it comes nearest to that, and is rough. In the coupling, a split-off band counts by its Boltzmann factor at 300 K, or is left out if it's over 0.04 eV away and flat in some direction. A polaron's mass is the conductivity mass times the factor that Feynman's whole solution gives for the ellipsoid that best fits its band."]}, "run_times": {"this_property": ["r²SCAN+rVV10 finite-difference Γ-point phonons with their ground state (8 atoms, 54 k-points): 14 s on 16 vCPUs (AMD EPYC).", "r²SCAN DFPT permittivity and Born charges with their ground state (8 atoms, 54 k-points, 54-point k-mesh for the density and further k-points of its own for the field's response): 31 s on 4 vCPUs (AMD EPYC).", "r²SCAN+rVV10 single point with band energies (8 atoms, 32 k-points, bands at 49 k-points): 14 s on 4 vCPUs (AMD EPYC).", "Together these used 6.7 vCPU-minutes."]}}